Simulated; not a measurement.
{"formula": "MgHgSe2", "space_group": "P3m1", "property": "point defect", "of": {"defect": "La on Hg's site"}, "method": {"name": "r²SCAN+rVV10 supercell at one k-point, searched from several starting structures in PBEsol, corrected for its size, and set against HSE06's band edges", "program": "VASP 6.6.1, with our DFT code for the band edges and the permittivity, and pydefect 0.10.1 for the correction"}, "notes": ["Charges from +1 to −1 were calculated, in a supercell of 48 atoms whose images lie 11.0 Å apart. There, at one mean-value k-point, away from Γ, VASP relaxed ten defect structures with PBEsol, and then, with r²SCAN+rVV10, the best at each charge that the defect held. A relaxation stops, often at its first step in the second functional, once it is predicted to gain under 4 meV more in the first or 8 meV in the second, and that gain is counted. One that runs out of steps may have up to 50 meV left. The size correction (after Kumagai and Oba) uses a static permittivity of 10.8 to 13.1 by axis.", "Only the nearest neighbours are listed, so longer bonds may be left out.", "The remaining notes are on the crystal's structure and ground state.", "Without spin–orbit coupling, a narrow gap in r²SCAN+rVV10 of a compound of Sb, Te, Hg or Tl can be too wide as well as too narrow."], "caution": "Some of these results are doubtful; see the notes after them.", "values": {"stable_charges": null, "transition_levels": null, "formation_energy_with_fermi_level_at_valence_band_top_eV": null, "formation_energy_with_fermi_level_in_mid_gap_eV": null}, "structure": {"cell": {"a": 4.279, "c": 6.94}, "sites": [["Mg", "1a", 0, 0, 0], ["Hg", "1b", "1/3", "2/3", 0.4892], ["Se", "1a", 0, 0, 0.6283], ["Se", "1b", "1/3", "2/3", 0.106]], "relaxed_in": "r²SCAN+rVV10", "starting_structure": "a calculated one from the Open Quantum Materials Database"}, "ground_state": {"method": "r²SCAN+rVV10", "program": "our DFT code", "energy_above_hull_meV_per_atom": 38, "magnetic_order": "none"}, "notes_on_the_results": {"notes": ["The band edges are HSE06's, by our DFT code, 1.1 eV apart. Aligned by the mean electrostatic potential, HSE06's valence-band top lies 0.27 eV below r²SCAN+rVV10's, and its conduction-band bottom 0.22 eV above r²SCAN+rVV10's, whose gap is 0.66 eV with the supercell's settings. These values leave out spin–orbit coupling, which narrows the ground state's gap by 0.09 eV. Unless it is said below, a deep level stays put while those edges move, so its depth changes by that edge's shift.", "The defect's levels aren't settled, since at a charge of −1 the whole cell rearranged. Started from the same rearrangement, the perfect supercell gains nothing that matters in PBEsol, so the rearrangement is the defect's own, and reaches too far for this cell.", "The study goes on without counting those runs of the defect, so none of the numbers below is settled. That leaves no calculated state at a charge of −1, though one there may be stable. It may lie far lower, so any formation energy below may be far too high, and any charge beyond those that were calculated is a guess. As the Fermi level rises through the gap, the defect's charge goes from +1 to 0. (+1/0) is shallow: no deeper state of its electron was found, and a hydrogen-like model with a calculated band mass of 0.11 free-electron masses binds it by under 0.01 eV.", "At a charge of +1, it has 4 Se at 2.84 to 2.95 Å, where Hg had 4 Se at 2.65 Å, and lies 0.5 Å off the site.", "Formation energy, not settled: 0.96 eV with the Fermi level in mid-gap (0.39 eV at the valence-band top and 1.53 eV at the conduction-band bottom), under the conditions of growth that favour the defect most, with chemical potentials, counted from the elements at 0 K, of −5.13 eV for La and 0.00 eV for Hg, in equilibrium with elemental Hg, solid HgSe from the Materials Project and solid La₁₀Se₁₉ from the Materials Project. These energies put the crystal 38 meV per atom above its competing phases of other formulas, so it is taken as level with them, which narrows the chemical potentials' range or fixes them.", "At a charge of −1 at least one starting structure didn't settle, or rearranged the whole cell, and is left out. Where La has a partly filled d or f shell, its levels are less sure, since r²SCAN misplaces such a shell. At a charge of −1 the extra electrons spread widely from each of the search's usual starting structures that settled in PBEsol, whose conduction band lies too low. So four distorted starting structures were relaxed again at a k-point where that band lies 0.61 eV higher. The lowest structure that kept those electrons localised is the best at that charge back at the usual k-point, but its distortion reaches too far for this cell. A DX centre isn't ruled out.", "These further numbers aren't settled. A state at a charge of −1 isn't counted, since the whole cell rearranged. If it is counted, then by r²SCAN+rVV10's own states, at +1 and −1, the uncounted state at a charge of −1 misses being stable by 0.90 eV.", "Another form of this crystal is 3 meV per atom lower, so this one may be unstable to a distortion that this supercell can't hold."], "on_the_method": {"known_error": "Twenty donors' levels were 0.15 eV from measured ones on average, but the seven deeper than 0.1 eV were 0.4 off and the worst 1.4; formation energies were 0.5 eV off for Schottky and Frenkel pairs, nearly all in halides, and a like calculation of neutral oxygen vacancies was 0.8 eV off."}}, "run_times": {"this_property": ["Our DFT code, r²SCAN single point, 2 runs (4 atoms): 5 s (108 k-points) and 10 s (450 k-points) on 4 vCPUs (AMD EPYC).", "Our DFT code, r²SCAN single point with band energies, 2 runs (4 atoms, 243 k-points): 5 s (bands at 4 k-points) and 13 s (bands at 173 k-points) on 4 vCPUs (AMD EPYC).", "Our DFT code, HSE06 single point (4 atoms, 196 k-points): 22 s on 16 vCPUs (AMD EPYC).", "Our DFT code, r²SCAN single point with band energies (4 atoms, 240 k-points, bands at 4 k-points): 7 s on 4 vCPUs (AMD EPYC).", "Our DFT code, r²SCAN DFPT Γ-point phonons, permittivity and Born charges with their ground state (4 atoms, 450 k-points, further k-points of its own for the field's response): 26 s on 16 vCPUs (AMD EPYC).", "pydefect, finite-size charge corrections, 11 runs: 2 to 3 s each on 4 vCPUs, summing to 23 s.", "Its runs, timed or not, include those on the perfect crystal, and any on an element, but not those behind its hull of competing phases."]}}